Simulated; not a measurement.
{"formula": "NaFeAs", "space_group": "P4/nmm", "property": "magnetocrystalline anisotropy and orbital moments", "method": {"name": "r²SCAN with spin–orbit coupling, by second variation with a local stand-in for r²SCAN's exchange–correlation kernel in the spins' response", "program": "dft", "known_error": "On insulators with first-row d³ or high-spin d⁵ ions in our tests, it missed the measured anisotropy by up to 0.35 meV per magnetic atom."}, "notes": ["The finest k-mesh has 512 points, with 129 empty bands and a smearing of 0.05 eV.", "In the calculated order, spins are opposed in half of the Fe–Fe pairs at 2.86 Å and in all at 4.04 Å. The real crystal's pattern can be another.", "The remaining notes are on the crystal's structure and ground state.", "In square sheets of Fe in tetrahedra, r²SCAN gives moments that are too large, and often a gap. Real crystals with such sheets are mostly metals, with smaller moments or, as in FeSe and LiFeAs, no magnetic order.", "r²SCAN can choose the wrong magnetic order, or give one to a crystal that really has none."], "caution": "Some of these results are doubtful; see the notes after them.", "values": {"anisotropy_constant_MJ_per_m3": null}, "structure": {"origin_choice": 2, "cell": {"a": 4.044, "c": 6.919}, "sites": [["Na", "2c", 0.25, 0.25, 0.3514], ["Fe", "2a", 0.75, 0.25, 0], ["As", "2c", 0.25, 0.25, 0.7939]], "relaxed_in": "r²SCAN", "starting_structure": "a calculated one from the Materials Project"}, "measured": ["The measured direction of the moments is in the basal plane, at a low temperature, by neutron diffraction, on a single crystal (Li et al., arXiv:0905.0525, 2009).", "A measured direction is that of the real order, which may not be the calculated one, and can change with temperature."], "ground_state": {"method": "r²SCAN", "program": "dft", "energy_above_hull_meV_per_atom": 0, "magnetic_order": "antiferromagnetic"}, "notes_on_the_results": {"notes": ["None of the figures below is given as a value, since r²SCAN gives its sheets of Fe a gap and moments that are probably false, and with those it orders FeTe at ten times its measured temperature.", "Spin–orbit coupling is added to the collinear state by second variation. In r²SCAN the spin moments within atomic spheres are Fe ±2.96 μB. Without spin–orbit coupling, and on a rough k-mesh, the gap is about 0.5 eV.", "The easiest direction comes out as [1 −1 0]. Spins along c cost 0.116 meV per magnetic atom more, and along [110], the hardest, 0.128. The barrier between the first two is K = 0.328 MJ/m³, to within about 0.001 from the k-points and their smearing. In our tests on insulators semilocal functionals have missed by as much as this K, so which direction is easiest is in some doubt. The order has less symmetry than the crystal, and these directions are for one of its domains.", "In meV per magnetic atom, the energy along c less that along [1 −1 0] is made of +0.059 from spin–orbit coupling in second variation and +0.056 from the dipolar fields of every atom's moment, an anion's too (without a sample's shape). Half the change in each element's spin–orbit energy is Na −0.001, Fe −0.024, As +0.081. That splits what two elements cause together equally between them, and would add up to the first part if second order were exact.", "Orbital moments within atomic spheres, in second variation, with the spins along [1 −1 0] and then along c, and positive where parallel to the atom's spin: Fe 0.060 and 0.056 μB.", "The remaining notes are on the crystal's structure and ground state.", "Learned potentials relaxed some other structures of this formula and put them higher, and DFT didn't calculate them, so one may still be lower.", "In its magnetic order, a distortion strains the crystal by up to 1.6%, which is averaged out in the structure that is given."]}, "run_times": {"this_property": ["r²SCAN single point with force-theorem magnetic anisotropy (12 atoms, 64 k-points, spin-polarised): 56 s on 4 vCPUs (AMD EPYC).", "r²SCAN single point with force-theorem magnetic anisotropy (12 atoms, 64 k-points, 512-point k-mesh for the non-self-consistent bands, spin-polarised): 66 s on 16 vCPUs (AMD EPYC).", "pymatgen, Ewald sums of magnetic dipoles: 1 s on 4 vCPUs (Intel Xeon).", "Together these used 21 vCPU-minutes."]}}